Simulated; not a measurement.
{"formula": "Cs2AgBiCl6", "space_group": "Fm-3m", "property": "relaxed structure and ground state", "method": {"name": "LAK", "program": "VASP 6.6.1", "in_general": "The crystal is relaxed with density functional theory in VASP, a plane-wave PAW code, using LAK, a meta-GGA functional, with spin. DFT starts from a learned potential's guess (PET-MAD or PET-OMat) where that lies near the starting structure, and from the starting structure too where the guess goes far. A few collinear magnetic orders are tried wherever a moment survives, and the relaxation keeps the starting symmetry unless such an order lowers it. All this is at 0 K, for perfectly ordered crystals, without zero-point energy, spin–orbit coupling, a Hubbard U or long-range dispersion forces. VASP gives the energies, forces and stresses, and our own optimiser moves the atoms and the cell, with the stress corrected for the finite cutoff.", "caveats": ["Spin–orbit coupling, which is left out, may narrow this gap. In our tests on 266 insulators with bismuth, pooled over methods from PBE and r²SCAN to hybrids and G₀W₀, it took 0.45 eV off the gap in the median, and up to 1.7."]}, "structure": {"cell": {"a": 10.908}, "sites": [["Cs", "8c", 0.25, 0.25, 0.25], ["Ag", "4a", 0, 0, 0], ["Bi", "4b", 0.5, 0.5, 0.5], ["Cl", "24e", 0.2501, 0, 0]], "relaxed_in": "LAK", "starting_structure": "a measured one from the Crystallography Open Database", "before_relaxation": {"space_group": "Fm-3m", "cell": {"a": 10.793}, "sites": [["Cs", "8c", 0.25, 0.25, 0.25], ["Ag", "4a", 0, 0, 0], ["Bi", "4b", 0.5, 0.5, 0.5], ["Cl", "24e", 0.2522, 0, 0]]}}, "values": {"volume_Å3_per_atom": 32.45, "density_g_per_cm3": 4.07, "formation_energy_eV_per_atom": -1.698, "band_gap_eV": 2.58, "least_direct_gap_eV": 3.47, "magnetic_order": "none"}, "measured": ["Measured at an unlisted temperature: a = 10.793 Å (Gao et al., RSC Advances, 2024; COD 7249637). The relaxed volume is 3.2% larger. In the measured cell, the relaxed fractional coordinates put every atom within 0.03 Å of its measured place."], "notes_on_the_results": {"notes": ["Relaxed Cs₂AgBiCl₆: space group Fm-3m, 10 atoms in the primitive cell, 32.45 Å³ per atom, 4.07 g/cm³", "Neighbours: Cs has 12 Cl at 3.86 Å [CsCl₁₂ cuboctahedron]. Ag has 6 Cl at 2.73 Å [AgCl₆ octahedron]. Bi has 6 Cl at 2.73 Å [BiCl₆ octahedron]. Cl has 1 Bi at 2.73 Å, 1 Ag at 2.73 Å (Bi–Cl–Ag 180°) and 4 Cs at 3.86 Å.", "Formation energy: −1.698 eV per atom, from bcc Cs (space group Im-3m), fcc Ag (space group Fm-3m), rhombohedral Bi (space group R-3m) and Cl₂ molecules.", "Magnetism: no moments survive from a start with parallel spins.", "Band gap (LAK): 2.58 eV, indirect, from X to L. The least direct gap is 3.47 eV, at a point near k = (0.75, 0.5, 0.25). Spin–orbit coupling, which is left out, may narrow this gap. In our tests on 266 insulators with bismuth, pooled over methods from PBE and r²SCAN to hybrids and G₀W₀, it took 0.45 eV off the gap in the median, and up to 1.7. Here k is in the reciprocal axes of the conventional cell."]}, "run_times": {"this_calculation": ["VASP, LAK single point, 2 runs (10 atoms): 69 s (16 k-points, spin-polarised, light settings) and 92 s (4×4×4 k-mesh) on 4 vCPUs (AMD EPYC).", "The learned potential PET-OMat, finite-difference Hessian to precondition DFT's relaxation (10 atoms): 9 s on 4 vCPUs (AMD EPYC).", "VASP, LAK relaxation (10 atoms, 16 k-points, 3 steps): 2.5 min on 4 vCPUs (AMD EPYC).", "VASP, LAK single point with band energies (10 atoms, 3×3×3 k-mesh, bands at 49 k-points): 6.7 min on 4 vCPUs (AMD EPYC).", "Together these used 48 vCPU-minutes."]}}